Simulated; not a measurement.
{"subject": "A step of wet etching: the Si–O bond of SiF₃–OGa(OH)₂(H₂O), attacked in water by water, with 3 further water molecules", "context": "The cluster is a free molecule that stands for one site of a silicate of Ga, with no lattice to hold it. A metal starts with at most four neighbours here, fewer than it has in many solids, and so may react far more easily than its film. Its levels include its uptake of water, which is taken to be fast, so they aren't like for like with a nonmetal's. It can take up only the case's own few waters, which it shares with any second metal, so it may still have too few. The etchant is met in rinses and every aqueous bath. Clusters and etchants are crossed systematically, so this needn't be a workable etch, and one step's rate isn't a film's etch rate.", "cluster_smiles": "[OH][Ga]([OH])(<-[OH2])[O:2][Si:1](F)(F)F", "etchant_smiles": "[OH2:3]", "numbered_atoms": "1 is the centre, 2 leaves it, and 3 or an atom like it attacks. Protons on N, O, S and halogens are free to move, so the names are of the starting forms.", "total_charge": 0, "method": {"search": "A learned potential (OrbMol-v2), with a correction for the solvent that we fitted to DFT, searched at random for the complexes, intermediates and saddles, with protons passing directly or by way of the other molecules. It kept only paths on which the named etchant breaks the named bond, though a water may bind the centre too, and which leave the cluster's other bonds whole. So an attack by another of the molecules, on another bond or on a capping group may be faster. It also left out structures with a further bridge to a metal, which can be much lower. Most of that search ran on a quicker network that we taught to copy the potential, which then refined the lowest. A second search tried more of the waters on each metal, and other ways of sharing them and their protons, at the minima and saddles of the likelier paths, and a third did so again at those that then seemed to decide the barrier. DFT converged those that seemed clearly lower, and ωB97M-V chose among them. B3LYP-D4 binds each of a metal's ligands about 10 kJ/mol more weakly than ωB97M-V. That, and its liking for H₃O⁺, were then allowed for in choosing those forms, the paths and the side wells. All structures are closed shells, so no path by way of radicals, or of the solid's own electrons and holes, was searched.", "structures_and_vibrations": "B3LYP-D4 in PySCF, in a C-PCM continuum of water with SMD's radii (but at least 2 Å for metals), then converged the lowest candidates, followed each saddle downhill to both its ends by relaxations in short steps, and gave the vibrations, by differences of its forces. Its basis is def2-SVP on H to F, and def2-TZVP on heavier atoms without the main groups' f functions, with diffuse functions on N, chalcogens and halogens. Every structure, vibration and energy here is from DFT or beyond. ", "energies": "Final energies are single points by PySCF, in the def2-TZVPD basis with density fitting, in SMD's continuum of water at 25 °C, with SMD18's radii for Br and I and at least 2 Å for each metal. Elements past Kr have def2's scalar-relativistic core potentials, and there is no other relativity, no spin–orbit coupling and no counterpoise correction. The second continuum is C-PCM, with 1.2 times the van der Waals radii (1.32 Å for H, and at least 2.4 Å for metals) and no surface tensions. The values in a vacuum are on the same structures. There most ions with two or more negative charges don't bind their last electrons, which only the basis holds in. CCSD(T) is a composite estimate of its basis limit in a vacuum, with ωB97M-V's solvation energy added: Hartree–Fock in quadruple zeta, MP2's correlation extrapolated from triple and quadruple zeta (both by PySCF), and Psi4's DLPNO-CCSD(T) less its local MP2 in triple zeta, with its normal cut-offs, but for a tight one on pairs and looser ones on triples. The bases are jun-cc-pV(n+d)Z for H, B to F and Al to Cl, cc-pwCVnZ for the d block, and aug-cc-pwCVnZ less its highest diffuse shell for the heavier p block, with core potentials from Cu on. The d block's outer cores and the heavier p block's d shells are correlated, and other cores are frozen. On 14 small reactions of ours, the local approximation was 0.014 eV (0.6% of their mean size) from canonical CCSD(T) on average, and at most 0.04 eV (3%), and bound every complex a little too weakly.", "charges_and_bond_orders": "Charges, Wiberg's bond orders (both in intrinsic atomic orbitals) and frontier levels are ωB97M-V's in SMD. Atoms are numbered by their lines in that point's own structure, and angles are in degrees.", "free_energies": "A free energy adds to each method's energy the zero-point and thermal terms of a rigid rotor and harmonic oscillator, with Grimme's free-rotor entropy for soft modes, at 1 mol/L. Each state is the lowest arrangement that was found for it, with no symmetry number or entropy of conformers, so values are for one bond. Changes of conformer and of hydrogen bonds, the moves of protons away from an intermediate's centre or within the reactants' and products' complexes, and a metal's uptake of water are all taken to be fast.", "barriers_and_rates": "The barrier is the largest rise in free energy along the path, from the separate reactants, their complex, or any intermediate that is reached before that rise's top. B3LYP-D4, with estimated thermal terms, judges which minima off the path are so reached. But where such a minimum seemed deep enough to raise the barrier, and its way in lay within about 30 kJ/mol of that top, ωB97M-V at 25 °C settles it for all methods. Every method's barrier is along the path that is lowest by ωB97M-V, which needn't be its own lowest. Rates are Eyring's, with no tunnelling or recrossing. The continuum is that of pure water at 25 °C at every temperature, which is a rough stand-in for a hot or concentrated bath, and its own entropy is counted in the energy. Bringing molecules together costs a gas's entropy here, so a barrier from the separate reactants probably grows too fast with temperature, by roughly 15 kJ/mol in 100 K, and these rates give no reliable activation energy."}, "known_errors": "These calculations missed their check against measurements, in every method. On 31 measured rates of molecules in water, ωB97M-V's barriers are 13 kJ/mol (17%) off on average, which is over a hundredfold in rate. It orders 49 of 53 clearly different pairs of molecules' rates rightly, but its differences are about as far off as the measured ones are large. Against 19 etch rates of Si, Ge and their compounds, each taken as one site's barrier, it's 27 kJ/mol (30%) off, and orders only 16 of 21 clear pairs rightly, so it doesn't predict selectivities. Its 22 activation energies are 30 kJ/mol (51%) too low on average. No molecule tested an oxidation, fluoride's attack on Si, or any bond of Si or Ge but Si–O, and nothing tested HfO₂, ZrO₂, a low-k film or any III–V compound but AlN. For Si–O bonds, ωB97M-V's barriers are 13 kJ/mol (19%) too high on average for four methylsiloxanes with H₃O⁺ and OH⁻, but 30 (30%) too low against six etch rates of silica. In our own tests, three new searches in place of the one, with an earlier and less thorough way of following them up, moved 102 barriers by 4 kJ/mol (6%) on average, 13 of them by over 10, and by at most 26. Converging and vibrating the structures again in a triple-zeta basis on every atom moved 21 smaller cases' barriers by 1.2 kJ/mol (1.4%) on average, and by at most 4. The forces leave out the grid's response. Adding it, on a finer grid, moved 34 structures' free energies by 0.3 kJ/mol on average (0.4% of a typical barrier), and by at most 3.", "separate_reactants": {"about": "The zero of every level is the cluster alone at 1 mol/L, and the etchant together with its waters at 13.8 mol/L, which is pure water's 55.3 shared among such clusters, each in the continuum. Its metal has taken up no more water there, so the other levels include any that it then binds.", "cluster": {"centre": "Si6", "centre's_charge": 2.12, "centre's_neighbours": [{"atoms": "Si6–O5", "group": "O(Ga), which leaves", "length_ang": 1.563, "bond_order": 0.9, "charge": -1.02, "hydrogen_bonds_accepted": 0}, {"atoms": "Si6–F7", "group": "F", "length_ang": 1.595, "bond_order": 0.64, "charge": -0.58, "hydrogen_bonds_accepted": 0, "angle_from_the_leaving_atom": 114}, {"atoms": "Si6–F8", "group": "F", "length_ang": 1.593, "bond_order": 0.65, "charge": -0.57, "hydrogen_bonds_accepted": 0, "angle_from_the_leaving_atom": 112}, {"atoms": "Si6–F9", "group": "F", "length_ang": 1.595, "bond_order": 0.64, "charge": -0.58, "hydrogen_bonds_accepted": 0, "angle_from_the_leaving_atom": 114}], "highest_filled_eV": -11.111, "lowest_empty_eV": 0.315, "imaginary_modes_counted_as_real_per_cm": ["37i"]}, "etchant_with_its_waters": {"molecules": "4 H₂O", "highest_filled_eV": -11.552}}, "mechanism": "associative: the centre takes a new group, and the bond breaks afterwards", "lowest_path_found": [{"point": "the reactants' complex", "molecules": "GaSiH₄O₄F₃ + 4 H₂O", "free_energy_at_25_C_kJ_per_mol": {"ωB97M-V": -15.0, "PBE0-D3(BJ)": -24.1, "r²SCAN-D4": -27.2, "LC-ωPBE-D3(BJ)": -17.9, "ωB97M-V in C-PCM": -18.7}, "energy_without_thermal_terms_by_ωB97M-V_kJ_per_mol": -71.0, "centre": "Si6", "centre's_charge": 2.1, "centre's_neighbours": [{"atoms": "Si6–O5", "group": "O(Ga), which leaves", "length_ang": 1.561, "bond_order": 0.91, "charge": -1.02, "hydrogen_bonds_accepted": 0}, {"atoms": "Si6–F7", "group": "F", "length_ang": 1.596, "bond_order": 0.64, "charge": -0.57, "hydrogen_bonds_accepted": 0, "angle_from_the_leaving_atom": 114}, {"atoms": "Si6–F8", "group": "F", "length_ang": 1.595, "bond_order": 0.65, "charge": -0.57, "hydrogen_bonds_accepted": 0, "angle_from_the_leaving_atom": 112}, {"atoms": "Si6–F9", "group": "F", "length_ang": 1.595, "bond_order": 0.64, "charge": -0.57, "hydrogen_bonds_accepted": 0, "angle_from_the_leaving_atom": 115}]}, {"point": "saddle 1", "what": "Between the two ends of its descents, Si6–O12 forms and H18 moves from O12 to O10.", "unstable_mode_per_cm": "610i", "that_mode_mostly_changes": ["O10–H18", "O12–H18"], "free_energy_at_25_C_kJ_per_mol": {"ωB97M-V": 13.1, "PBE0-D3(BJ)": 15.2, "r²SCAN-D4": 0.0, "LC-ωPBE-D3(BJ)": 14.0, "ωB97M-V in C-PCM": 13.3}, "energy_without_thermal_terms_by_ωB97M-V_kJ_per_mol": -48.1, "centre": "Si6", "centre's_charge": 2.0, "centre's_neighbours": [{"atoms": "Si6–O5", "group": "O(Ga), which leaves", "length_ang": 1.606, "bond_order": 0.82, "charge": -1.03, "hydrogen_bonds_accepted": 0}, {"atoms": "Si6–F7", "group": "F", "length_ang": 1.68, "bond_order": 0.54, "charge": -0.64, "hydrogen_bonds_accepted": 0, "angle_from_the_leaving_atom": 96}, {"atoms": "Si6–F8", "group": "F", "length_ang": 1.634, "bond_order": 0.6, "charge": -0.6, "hydrogen_bonds_accepted": 0, "angle_from_the_leaving_atom": 123}, {"atoms": "Si6–F9", "group": "F", "length_ang": 1.65, "bond_order": 0.56, "charge": -0.58, "hydrogen_bonds_accepted": 1, "angle_from_the_leaving_atom": 122}, {"atoms": "Si6–O12", "group": "OH₂", "length_ang": 1.898, "bond_order": 0.41, "charge": -0.75, "hydrogen_bonds_accepted": 1, "angle_from_the_leaving_atom": 91}], "other_changing_bonds": [{"atoms": "O10–H18", "length_ang": 1.254, "bond_order": 0.37}, {"atoms": "O12–H18", "length_ang": 1.171, "bond_order": 0.46}]}, {"point": "intermediate 1", "what": "an adduct", "molecules": "GaSiH₈O₆F₃ + 2 H₂O", "free_energy_at_25_C_kJ_per_mol": {"ωB97M-V": -8.7, "PBE0-D3(BJ)": -3.2, "r²SCAN-D4": -17.2, "LC-ωPBE-D3(BJ)": -4.5, "ωB97M-V in C-PCM": -7.8}, "energy_without_thermal_terms_by_ωB97M-V_kJ_per_mol": -86.4, "centre": "Si6", "centre's_charge": 1.98, "centre's_neighbours": [{"atoms": "Si6–O5", "group": "O(Ga), which leaves", "length_ang": 1.623, "bond_order": 0.77, "charge": -1.03, "hydrogen_bonds_accepted": 0}, {"atoms": "Si6–F7", "group": "F", "length_ang": 1.73, "bond_order": 0.47, "charge": -0.62, "hydrogen_bonds_accepted": 1, "angle_from_the_leaving_atom": 93}, {"atoms": "Si6–F8", "group": "F", "length_ang": 1.769, "bond_order": 0.44, "charge": -0.62, "hydrogen_bonds_accepted": 1, "angle_from_the_leaving_atom": 94}, {"atoms": "Si6–F9", "group": "F", "length_ang": 1.638, "bond_order": 0.59, "charge": -0.6, "hydrogen_bonds_accepted": 0, "angle_from_the_leaving_atom": 118}, {"atoms": "Si6–O10", "group": "OH", "length_ang": 1.68, "bond_order": 0.68, "charge": -0.89, "hydrogen_bonds_accepted": 1, "angle_from_the_leaving_atom": 122}]}, {"point": "saddle 2", "what": "Between the two ends of its descents, H23 moves from O12 to O5.", "unstable_mode_per_cm": "441i", "that_mode_mostly_changes": ["O5–H23", "O12–H23"], "free_energy_at_25_C_kJ_per_mol": {"ωB97M-V": 11.6, "PBE0-D3(BJ)": 7.4, "r²SCAN-D4": -3.1, "LC-ωPBE-D3(BJ)": 7.9, "ωB97M-V in C-PCM": 14.4}, "energy_without_thermal_terms_by_ωB97M-V_kJ_per_mol": -46.6, "centre": "Si6", "centre's_charge": 2.0, "centre's_neighbours": [{"atoms": "Si6–O5", "group": "O(Ga), which leaves", "length_ang": 1.671, "bond_order": 0.65, "charge": -0.93, "hydrogen_bonds_accepted": 1}, {"atoms": "Si6–F7", "group": "F", "length_ang": 1.688, "bond_order": 0.51, "charge": -0.65, "hydrogen_bonds_accepted": 0, "angle_from_the_leaving_atom": 91}, {"atoms": "Si6–F8", "group": "F", "length_ang": 1.728, "bond_order": 0.47, "charge": -0.63, "hydrogen_bonds_accepted": 0, "angle_from_the_leaving_atom": 89}, {"atoms": "Si6–F9", "group": "F", "length_ang": 1.655, "bond_order": 0.56, "charge": -0.59, "hydrogen_bonds_accepted": 1, "angle_from_the_leaving_atom": 116}, {"atoms": "Si6–O10", "group": "OH", "length_ang": 1.661, "bond_order": 0.73, "charge": -0.92, "hydrogen_bonds_accepted": 0, "angle_from_the_leaving_atom": 124}], "other_changing_bonds": [{"atoms": "O5–H23", "length_ang": 1.265, "bond_order": 0.35}, {"atoms": "O12–H23", "length_ang": 1.162, "bond_order": 0.47}]}, {"point": "intermediate 2", "what": "an adduct", "molecules": "GaSiH₆O₅F₃ + 3 H₂O", "free_energy_at_25_C_kJ_per_mol": {"ωB97M-V": -7.6, "PBE0-D3(BJ)": -8.2, "r²SCAN-D4": -15.3, "LC-ωPBE-D3(BJ)": -8.9, "ωB97M-V in C-PCM": -4.6}, "energy_without_thermal_terms_by_ωB97M-V_kJ_per_mol": -70.0, "centre": "Si6", "centre's_charge": 2.02, "centre's_neighbours": [{"atoms": "Si6–O5", "group": "OH(Ga), which leaves", "length_ang": 1.714, "bond_order": 0.58, "charge": -0.83, "hydrogen_bonds_accepted": 0}, {"atoms": "Si6–F7", "group": "F", "length_ang": 1.688, "bond_order": 0.53, "charge": -0.64, "hydrogen_bonds_accepted": 0, "angle_from_the_leaving_atom": 89}, {"atoms": "Si6–F8", "group": "F", "length_ang": 1.632, "bond_order": 0.61, "charge": -0.59, "hydrogen_bonds_accepted": 0, "angle_from_the_leaving_atom": 118}, {"atoms": "Si6–F9", "group": "F", "length_ang": 1.688, "bond_order": 0.5, "charge": -0.62, "hydrogen_bonds_accepted": 1, "angle_from_the_leaving_atom": 88}, {"atoms": "Si6–O13", "group": "OH", "length_ang": 1.666, "bond_order": 0.7, "charge": -0.88, "hydrogen_bonds_accepted": 1, "angle_from_the_leaving_atom": 121}]}, {"point": "saddle 3", "what": "Between the two ends of its descents, Si6–O5 breaks.", "unstable_mode_per_cm": "61i", "that_mode_mostly_changes": ["O5–Si6"], "free_energy_at_25_C_kJ_per_mol": {"ωB97M-V": 23.0, "PBE0-D3(BJ)": 18.0, "r²SCAN-D4": 10.6, "LC-ωPBE-D3(BJ)": 23.7, "ωB97M-V in C-PCM": 20.4}, "energy_without_thermal_terms_by_ωB97M-V_kJ_per_mol": -33.0, "centre": "Si6", "centre's_charge": 2.08, "centre's_neighbours": [{"atoms": "Si6–O5", "group": "OH(Ga), which leaves", "length_ang": 2.539, "bond_order": 0.13, "charge": -0.84, "hydrogen_bonds_accepted": 1}, {"atoms": "Si6–F7", "group": "F", "length_ang": 1.596, "bond_order": 0.64, "charge": -0.57, "hydrogen_bonds_accepted": 0, "angle_from_the_leaving_atom": 75}, {"atoms": "Si6–F8", "group": "F", "length_ang": 1.602, "bond_order": 0.62, "charge": -0.56, "hydrogen_bonds_accepted": 1, "angle_from_the_leaving_atom": 77}, {"atoms": "Si6–F9", "group": "F", "length_ang": 1.613, "bond_order": 0.62, "charge": -0.59, "hydrogen_bonds_accepted": 0, "angle_from_the_leaving_atom": 172}, {"atoms": "Si6–O11", "group": "OH", "length_ang": 1.588, "bond_order": 0.87, "charge": -0.93, "hydrogen_bonds_accepted": 0, "angle_from_the_leaving_atom": 85}]}, {"point": "the products' complex", "molecules": "GaH₈O₅⁺ + SiH₂O₂F₃⁻ + H₂O", "free_energy_at_25_C_kJ_per_mol": {"ωB97M-V": -4.3, "PBE0-D3(BJ)": 2.0, "r²SCAN-D4": -12.8, "LC-ωPBE-D3(BJ)": 0.2, "ωB97M-V in C-PCM": 4.0}, "energy_without_thermal_terms_by_ωB97M-V_kJ_per_mol": -81.5, "centre": "Si6", "centre's_charge": 2.0, "centre's_neighbours": [{"atoms": "Si6–O5", "group": "OH₂(Ga), which leaves", "length_ang": 5.095, "bond_order": 0, "charge": -0.7, "hydrogen_bonds_accepted": 0}, {"atoms": "Si6–F7", "group": "F", "length_ang": 1.638, "bond_order": 0.6, "charge": -0.6, "hydrogen_bonds_accepted": 0}, {"atoms": "Si6–F8", "group": "F", "length_ang": 1.692, "bond_order": 0.52, "charge": -0.65, "hydrogen_bonds_accepted": 0}, {"atoms": "Si6–F9", "group": "F", "length_ang": 1.739, "bond_order": 0.46, "charge": -0.62, "hydrogen_bonds_accepted": 1}, {"atoms": "Si6–O10", "group": "OH", "length_ang": 1.688, "bond_order": 0.66, "charge": -0.88, "hydrogen_bonds_accepted": 1}, {"atoms": "Si6–O12", "group": "OH", "length_ang": 1.657, "bond_order": 0.71, "charge": -0.91, "hydrogen_bonds_accepted": 1}]}], "barrier": {"at_25_C_kJ_per_mol": {"ωB97M-V": 37.9, "PBE0-D3(BJ)": 42.1, "r²SCAN-D4": 37.9, "LC-ωPBE-D3(BJ)": 41.5, "ωB97M-V in C-PCM": 39.1}, "range_over_the_methods_kJ_per_mol": 4.2, "that_range_as_percent_of_ωB97M-V's_barrier": 11, "by_ωB97M-V_it_runs": "from the reactants' complex to saddle 3", "its_parts_by_ωB97M-V_kJ_per_mol": {"energy_in_a_vacuum": 52.5, "the_continuum": -14.5, "zero_point_energy": -2.9, "thermal_enthalpy": -2.2, "minus_T_times_entropy": 5.2}, "the_same_rise_by_the_structures'_B3LYP-D4_kJ_per_mol": 44.6}, "rates": [{"celsius": 25, "barrier_by_ωB97M-V_kJ_per_mol": 37.9, "log10_of_the_rate_per_second_in_pure_water": {"ωB97M-V": 6.1, "PBE0-D3(BJ)": 5.4, "r²SCAN-D4": 6.2, "LC-ωPBE-D3(BJ)": 5.5, "ωB97M-V in C-PCM": 5.9}}, {"celsius": 80, "barrier_by_ωB97M-V_kJ_per_mol": 38.7, "log10_of_the_rate_per_second_in_pure_water": {"ωB97M-V": 7.1, "PBE0-D3(BJ)": 6.5, "r²SCAN-D4": 7.2, "LC-ωPBE-D3(BJ)": 6.6, "ωB97M-V in C-PCM": 7.0}}, {"celsius": 160, "barrier_by_ωB97M-V_kJ_per_mol": 48.8, "log10_of_the_rate_per_second_in_pure_water": {"ωB97M-V": 7.1, "PBE0-D3(BJ)": 7.6, "r²SCAN-D4": 8.2, "LC-ωPBE-D3(BJ)": 7.0, "ωB97M-V in C-PCM": 7.4}}], "other_minima": [{"point": "intermediate 3", "what": "an adduct", "molecules": "GaSiH₁₀O₇F₃ + H₂O", "free_energy_at_25_C_kJ_per_mol": {"ωB97M-V": -2.0, "PBE0-D3(BJ)": 7.1, "r²SCAN-D4": -10.6, "LC-ωPBE-D3(BJ)": -0.4, "ωB97M-V in C-PCM": -1.6}, "energy_without_thermal_terms_by_ωB97M-V_kJ_per_mol": -81.0, "centre": "Si6", "centre's_charge": 1.96, "centre's_neighbours": [{"atoms": "Si6–O5", "group": "OH(Ga), which leaves", "length_ang": 1.829, "bond_order": 0.46, "charge": -0.82, "hydrogen_bonds_accepted": 0}, {"atoms": "Si6–F7", "group": "F", "length_ang": 1.678, "bond_order": 0.54, "charge": -0.64, "hydrogen_bonds_accepted": 0, "angle_from_the_leaving_atom": 176}, {"atoms": "Si6–F8", "group": "F", "length_ang": 1.675, "bond_order": 0.54, "charge": -0.64, "hydrogen_bonds_accepted": 0, "angle_from_the_leaving_atom": 90}, {"atoms": "Si6–F9", "group": "F", "length_ang": 1.715, "bond_order": 0.49, "charge": -0.61, "hydrogen_bonds_accepted": 1, "angle_from_the_leaving_atom": 88}, {"atoms": "Si6–O12", "group": "OH", "length_ang": 1.725, "bond_order": 0.58, "charge": -0.88, "hydrogen_bonds_accepted": 1, "angle_from_the_leaving_atom": 88}, {"atoms": "Si6–O13", "group": "OH₂", "length_ang": 1.926, "bond_order": 0.38, "charge": -0.7, "hydrogen_bonds_accepted": 0, "angle_from_the_leaving_atom": 89}]}, {"point": "intermediate 4", "what": "an adduct", "molecules": "GaSiH₁₀O₇F₃ + H₂O", "free_energy_at_25_C_kJ_per_mol": {"ωB97M-V": 2.4, "PBE0-D3(BJ)": 10.0, "r²SCAN-D4": -8.7, "LC-ωPBE-D3(BJ)": 2.3, "ωB97M-V in C-PCM": 4.1}, "energy_without_thermal_terms_by_ωB97M-V_kJ_per_mol": -73.7, "centre": "Si6", "centre's_charge": 1.94, "centre's_neighbours": [{"atoms": "Si6–O5", "group": "OH(Ga), which leaves", "length_ang": 1.889, "bond_order": 0.41, "charge": -0.81, "hydrogen_bonds_accepted": 0}, {"atoms": "Si6–F7", "group": "F", "length_ang": 1.69, "bond_order": 0.52, "charge": -0.64, "hydrogen_bonds_accepted": 0, "angle_from_the_leaving_atom": 177}, {"atoms": "Si6–F8", "group": "F", "length_ang": 1.698, "bond_order": 0.52, "charge": -0.65, "hydrogen_bonds_accepted": 0, "angle_from_the_leaving_atom": 87}, {"atoms": "Si6–F9", "group": "F", "length_ang": 1.726, "bond_order": 0.48, "charge": -0.61, "hydrogen_bonds_accepted": 1, "angle_from_the_leaving_atom": 86}, {"atoms": "Si6–O12", "group": "OH", "length_ang": 1.761, "bond_order": 0.55, "charge": -0.88, "hydrogen_bonds_accepted": 1, "angle_from_the_leaving_atom": 89}, {"atoms": "Si6–O13", "group": "OH", "length_ang": 1.773, "bond_order": 0.53, "charge": -0.85, "hydrogen_bonds_accepted": 1, "angle_from_the_leaving_atom": 89}]}], "ways_into_side_wells": [{"from": "intermediate 2", "to": "intermediate 3", "point": "saddle 4", "what": "Between the two ends of its descents, Si6–O13 forms.", "unstable_mode_per_cm": "86i", "that_mode_mostly_changes": ["Si6–O13"], "free_energy_at_25_C_kJ_per_mol": {"ωB97M-V": 15.6, "PBE0-D3(BJ)": 24.2, "r²SCAN-D4": 8.3, "LC-ωPBE-D3(BJ)": 20.7, "ωB97M-V in C-PCM": 11.5}, "energy_without_thermal_terms_by_ωB97M-V_kJ_per_mol": -57.0, "centre": "Si6", "centre's_charge": 2.02, "centre's_neighbours": [{"atoms": "Si6–O5", "group": "OH(Ga), which leaves", "length_ang": 1.794, "bond_order": 0.5, "charge": -0.81, "hydrogen_bonds_accepted": 0}, {"atoms": "Si6–F7", "group": "F", "length_ang": 1.653, "bond_order": 0.57, "charge": -0.61, "hydrogen_bonds_accepted": 0, "angle_from_the_leaving_atom": 87}, {"atoms": "Si6–F8", "group": "F", "length_ang": 1.672, "bond_order": 0.56, "charge": -0.62, "hydrogen_bonds_accepted": 0, "angle_from_the_leaving_atom": 166}, {"atoms": "Si6–F9", "group": "F", "length_ang": 1.629, "bond_order": 0.59, "charge": -0.61, "hydrogen_bonds_accepted": 0, "angle_from_the_leaving_atom": 96}, {"atoms": "Si6–O12", "group": "OH", "length_ang": 1.681, "bond_order": 0.66, "charge": -0.87, "hydrogen_bonds_accepted": 1, "angle_from_the_leaving_atom": 87}, {"atoms": "Si6–O13", "group": "OH₂", "length_ang": 2.944, "bond_order": 0.06, "charge": -0.75, "hydrogen_bonds_accepted": 1, "angle_from_the_leaving_atom": 80}], "other_imaginary_modes_counted_as_real_per_cm": ["32i"]}, {"from": "intermediate 3", "to": "intermediate 4", "point": "saddle 5", "what": "Between the two ends of its descents, H14 moves from O13 to O1.", "unstable_mode_per_cm": "582i", "that_mode_mostly_changes": ["O13–H14", "O1–H14"], "free_energy_at_25_C_kJ_per_mol": {"ωB97M-V": -3.1, "PBE0-D3(BJ)": 2.4, "r²SCAN-D4": -17.1, "LC-ωPBE-D3(BJ)": -4.7, "ωB97M-V in C-PCM": -3.1}, "energy_without_thermal_terms_by_ωB97M-V_kJ_per_mol": -72.3, "note": "By ωB97M-V, with the thermal terms, it lies under a neighbouring minimum, and so is no barrier from that side.", "centre": "Si6", "centre's_charge": 1.95, "centre's_neighbours": [{"atoms": "Si6–O5", "group": "OH(Ga), which leaves", "length_ang": 1.87, "bond_order": 0.42, "charge": -0.82, "hydrogen_bonds_accepted": 0}, {"atoms": "Si6–F7", "group": "F", "length_ang": 1.686, "bond_order": 0.53, "charge": -0.64, "hydrogen_bonds_accepted": 0, "angle_from_the_leaving_atom": 177}, {"atoms": "Si6–F8", "group": "F", "length_ang": 1.69, "bond_order": 0.52, "charge": -0.64, "hydrogen_bonds_accepted": 0, "angle_from_the_leaving_atom": 89}, {"atoms": "Si6–F9", "group": "F", "length_ang": 1.721, "bond_order": 0.48, "charge": -0.61, "hydrogen_bonds_accepted": 1, "angle_from_the_leaving_atom": 86}, {"atoms": "Si6–O12", "group": "OH", "length_ang": 1.753, "bond_order": 0.56, "charge": -0.88, "hydrogen_bonds_accepted": 1, "angle_from_the_leaving_atom": 90}, {"atoms": "Si6–O13", "group": "OH", "length_ang": 1.81, "bond_order": 0.48, "charge": -0.79, "hydrogen_bonds_accepted": 1, "angle_from_the_leaving_atom": 89}], "other_changing_bonds": [{"atoms": "O1–H14", "length_ang": 1.189, "bond_order": 0.43}, {"atoms": "O13–H14", "length_ang": 1.226, "bond_order": 0.4}]}], "net_reaction": {"about": "That bond's reaction with the neutral reagent, between separate molecules in the continuum with no explicit water, each at 1 mol/L but for water, which is pure. Against eight measured equilibria, ωB97M-V's net reactions are 28 kJ/mol (109%) too favourable for the four in which HF replaces a borate's OH, and 6 (47%) off on average for the rest.", "smiles": "O + [OH][Ga]([OH])(<-[OH2])[O][Si](F)(F)F >> O[Si](F)(F)F + [OH][Ga]([OH])([OH])<-[OH2]", "free_energy_at_25_C_kJ_per_mol": {"ωB97M-V": 21.0, "PBE0-D3(BJ)": 21.2, "r²SCAN-D4": 20.3, "LC-ωPBE-D3(BJ)": 22.9, "CCSD(T)": 20.6, "ωB97M-V in C-PCM": 20.9}, "energy_without_thermal_terms_by_ωB97M-V_kJ_per_mol": 43.9}, "other_saddles_or_held_points": {"about": "These are the structures' own B3LYP-D4 energies, with no thermal terms, above the reactants' complex. None is on the paths above.", "list": [{"between": ["the reactants' complex", "an adduct"], "is_a_saddle": true, "energy_kJ_per_mol": 21.0, "changing_bonds_ang": ["Si–O 2.26"]}, {"between": ["intermediate 1", "an adduct"], "is_a_saddle": true, "energy_kJ_per_mol": 34.0, "changing_bonds_ang": ["O–H 1.20", "O–H 1.22"]}, {"between": ["the products' complex", "intermediate 4"], "is_a_saddle": true, "energy_kJ_per_mol": 38.2, "changing_bonds_ang": ["O–Si 2.53"]}, {"between": ["the products' complex", "intermediate 3"], "is_a_saddle": true, "energy_kJ_per_mol": 51.3, "changing_bonds_ang": ["O–H 1.04", "O–Si 2.46", "O–H 1.49"]}]}, "starts_in_the_search": 9927, "series": ["SiF₃ bound to a metal through O, in which what changes is the group that leaves", "SiF₃–OGa(OH)₂(H₂O) with each etchant"], "structures_ang": {"the separate cluster": ["O 0.920 -0.813 -2.324", "Ga 0.415 -0.753 -0.580", "O 0.154 -2.187 0.510", "O 1.891 0.256 0.331", "O -1.011 0.410 -0.440", "Si -1.889 1.245 0.548", "F -1.050 2.077 1.620", "F -2.788 2.316 -0.216", "F -2.912 0.373 1.407", "H 1.572 -1.511 -2.487", "H 0.794 -2.894 0.337", "H 2.080 1.150 -0.006", "H 1.824 0.331 1.300"], "the reactants' complex": ["O 1.780 -1.982 -0.753", "Ga 1.244 -0.497 0.179", "O 2.383 0.391 1.311", "O 0.677 0.883 -1.035", "O -0.307 -1.038 1.049", "Si -1.794 -0.658 1.336", "F -1.986 0.286 2.609", "F -2.696 -1.939 1.635", "F -2.530 0.104 0.144", "O -0.948 -0.102 -2.799", "O 0.842 2.191 2.635", "O -0.356 2.849 0.299", "O -0.380 -2.690 -2.245", "H 2.596 -1.839 -1.256", "H 2.898 -0.213 1.868", "H 0.041 0.549 -1.756", "H 0.239 1.673 -0.564", "H -0.807 -1.077 -2.659", "H -0.684 0.068 -3.716", "H 1.441 1.502 2.243", "H 0.247 1.702 3.224", "H -0.003 2.658 1.209", "H -1.321 2.780 0.373", "H -1.013 -3.086 -1.627", "H 0.433 -2.513 -1.703"], "saddle 1": ["O 2.517 2.225 -0.426", "Ga -0.474 0.258 1.405", "O -0.838 0.449 3.195", "O 1.061 1.635 1.711", "O 0.597 -1.055 0.663", "Si 1.254 -1.369 -0.769", "F 2.469 -2.369 -0.181", "F 0.717 -2.567 -1.742", "F 2.391 -0.388 -1.455", "O -1.026 1.299 -0.112", "O -2.182 -0.937 1.151", "O -0.028 -0.272 -1.640", "O -2.488 -1.589 -1.403", "H 2.060 2.867 -0.992", "H -1.537 -0.156 3.482", "H -3.003 -0.520 1.459", "H 1.625 1.858 0.912", "H -0.505 0.586 -1.003", "H -0.628 2.183 -0.138", "H 1.670 1.397 2.428", "H -2.350 -1.221 0.203", "H 2.552 1.404 -0.952", "H 0.198 0.041 -2.530", "H -2.427 -2.541 -1.575", "H -1.625 -1.218 -1.693"], "intermediate 1": ["O -1.621 1.429 0.886", "Ga -1.431 0.041 -0.628", "O -3.203 0.092 -1.088", "O -1.091 -1.210 -2.290", "O -0.569 -1.099 0.507", "Si 0.864 -1.858 0.573", "F 1.269 -1.178 2.111", "F 0.631 -2.679 -0.977", "F 0.909 -3.342 1.267", "O 2.269 -1.167 -0.038", "O 1.906 1.600 -0.125", "O 0.597 1.416 2.331", "O -0.221 1.307 -1.524", "H -0.814 1.483 1.479", "H -3.712 0.642 -0.475", "H 0.655 1.795 3.221", "H -0.465 -1.910 -1.973", "H 2.453 -1.418 -0.955", "H 0.645 1.480 -0.988", "H 2.193 0.658 -0.090", "H 1.555 1.764 0.778", "H -1.891 -1.669 -2.595", "H 0.840 0.465 2.410", "H -1.818 2.335 0.596", "H 0.049 1.020 -2.413"], "saddle 2": ["O -0.661 1.084 -3.257", "Ga -0.226 0.046 -1.829", "O -0.530 -1.768 -2.009", "O 1.687 0.209 -1.465", "O -1.065 0.331 -0.174", "Si -1.109 1.756 0.697", "F -1.822 0.965 2.007", "F -0.322 2.556 -0.617", "F 0.221 2.079 1.628", "O -2.367 2.840 0.657", "O 0.965 -2.241 1.993", "O -1.253 -1.961 0.528", "O 2.190 0.077 1.033", "H -0.681 2.018 -2.995", "H 0.148 -2.233 -2.521", "H 2.104 1.011 -1.824", "H 1.930 0.153 -0.461", "H -0.462 -2.142 1.114", "H -2.282 3.513 -0.034", "H 1.468 -3.053 1.816", "H 0.830 -2.233 2.955", "H -0.979 -2.245 -0.391", "H -1.239 -0.815 0.333", "H 1.789 -0.748 1.394", "H 1.666 0.802 1.421"], "intermediate 2": ["O 1.574 -1.977 -1.630", "Ga 1.601 -0.673 -0.360", "O 3.100 -0.441 0.637", "O 1.105 0.907 -1.343", "O -0.013 -0.879 0.713", "Si -0.550 0.000 2.084", "F -2.113 -0.573 1.807", "F -0.526 -0.747 3.534", "F 1.043 0.506 2.316", "O -1.184 0.381 -2.468", "O -1.746 -1.906 -0.957", "O 0.613 2.964 0.175", "O -1.016 1.593 1.943", "H 1.993 -2.793 -1.318", "H 2.857 -0.010 1.472", "H 0.235 0.751 -1.842", "H 0.961 1.731 -0.765", "H -1.130 0.160 -3.411", "H -1.457 -0.452 -2.019", "H -2.653 -2.075 -0.655", "H -1.443 -2.738 -1.356", "H 0.037 2.575 0.875", "H 1.400 3.288 0.640", "H -1.958 1.732 1.768", "H -0.731 -1.324 0.162"], "saddle 3": ["O 1.780 0.146 -0.710", "Ga 1.198 -0.246 1.087", "O 1.108 -2.103 1.062", "O 2.251 0.627 2.295", "O -0.579 0.312 1.149", "Si -2.410 -1.253 0.344", "F -3.105 -0.312 1.430", "F -2.020 -0.433 -0.975", "F -3.706 -2.054 -0.183", "O 1.395 2.623 -1.365", "O -1.430 -2.412 0.811", "O 0.408 -1.202 -2.495", "O -1.036 2.615 -0.196", "H 1.687 1.126 -0.973", "H 1.482 -2.514 1.856", "H -0.843 0.523 2.058", "H 3.156 0.279 2.305", "H 0.491 2.733 -0.963", "H 1.969 3.244 -0.891", "H 0.519 -2.161 -2.396", "H -0.425 -2.317 0.958", "H -0.517 -1.033 -2.249", "H 1.290 -0.392 -1.409", "H -1.747 2.452 -0.834", "H -0.916 1.754 0.286"], "the products' complex": ["O 0.528 -3.477 -0.690", "Ga 0.119 -1.700 -0.560", "O -0.825 -0.620 -1.734", "O 0.902 -0.854 1.074", "O -1.573 -2.057 0.550", "Si 0.552 2.519 -0.156", "F 1.029 3.901 -0.894", "F -0.177 3.439 1.063", "F 1.394 1.652 -1.405", "O 1.550 1.729 0.952", "O 1.830 -0.964 -1.489", "O -0.890 1.802 -0.546", "O -2.247 0.347 1.380", "H 1.339 -3.620 -1.199", "H -1.769 -0.838 -1.721", "H 1.215 0.101 1.020", "H -1.920 -1.183 0.919", "H 1.437 2.036 1.865", "H 2.663 -1.191 -1.044", "H 1.791 0.025 -1.518", "H -0.833 0.997 -1.128", "H -1.465 -2.663 1.302", "H -3.187 0.581 1.357", "H 0.348 -0.914 1.871", "H -1.809 0.952 0.732"], "intermediate 3": ["O 0.395 -2.027 -0.226", "Ga 1.521 -0.549 -0.019", "O 3.328 -0.371 0.237", "O 1.633 -0.327 -2.089", "O 0.267 0.944 -0.010", "Si -1.396 1.165 -0.739", "F -2.958 1.271 -1.345", "F -1.097 2.799 -0.948", "F -1.980 1.443 0.850", "O 1.322 -0.703 2.023", "O -1.030 -0.005 2.972", "O -0.722 0.670 -2.248", "O -1.769 -0.692 -0.384", "H 0.549 -2.487 -1.065", "H 3.805 -0.243 -0.595", "H 2.304 0.310 -2.383", "H 0.731 0.073 -2.323", "H 1.980 -0.193 2.521", "H 0.420 -0.454 2.398", "H -1.622 -0.760 3.113", "H -1.363 0.292 -2.865", "H -2.302 -0.846 0.413", "H 0.379 1.488 0.784", "H -1.447 0.520 2.256", "H -0.950 -1.318 -0.326"], "intermediate 4": ["O 0.279 -2.015 0.060", "Ga 1.499 -0.494 0.004", "O 3.325 -0.549 0.029", "O 1.338 -0.509 -2.027", "O 0.283 0.979 -0.040", "Si -1.452 1.132 -0.772", "F -3.033 1.311 -1.343", "F -1.163 2.801 -0.905", "F -1.978 1.380 0.853", "O 1.504 -0.488 2.046", "O -0.862 0.131 2.970", "O -0.780 0.841 -2.373", "O -1.663 -0.615 -0.561", "H -0.635 -1.532 -0.179", "H 3.684 -0.515 -0.869", "H 0.484 0.004 -2.294", "H 1.294 -1.389 -2.435", "H 2.170 0.092 2.450", "H 0.607 -0.248 2.451", "H -1.380 -0.657 3.192", "H -0.587 1.662 -2.847", "H -2.178 -1.005 -1.283", "H 0.391 1.563 0.725", "H -1.331 0.549 2.213", "H 0.184 -2.430 0.934"], "saddle 4": ["O 0.078 1.733 1.208", "Ga 0.481 1.426 -0.573", "O 2.489 1.133 -0.134", "O 0.993 2.545 -1.937", "O 0.342 -0.502 -0.978", "Si 0.674 -2.043 -0.123", "F -0.894 -2.448 -0.452", "F 0.737 -3.310 0.967", "F 1.468 -2.766 -1.348", "O -1.529 1.603 -1.023", "O -3.053 -0.063 0.308", "O 1.815 -1.188 0.767", "O -0.966 -0.667 1.897", "H 0.878 1.915 1.723", "H 3.057 1.101 -0.922", "H 0.235 2.938 -2.392", "H 2.490 0.215 0.263", "H -2.147 0.955 -0.550", "H -1.743 1.550 -1.968", "H -3.291 -0.833 -0.230", "H 2.196 -1.666 1.517", "H -1.005 -0.842 2.848", "H -0.378 -0.625 -1.618", "H -2.375 -0.394 0.954", "H -0.552 0.231 1.797"], "saddle 5": ["O 0.258 -1.984 0.020", "Ga 1.499 -0.523 0.004", "O 3.327 -0.550 0.045", "O 1.385 -0.488 -2.044", "O 0.291 0.976 -0.050", "Si -1.430 1.145 -0.761", "F -3.019 1.280 -1.309", "F -1.155 2.804 -0.931", "F -1.947 1.400 0.860", "O 1.500 -0.489 2.052", "O -0.868 0.117 2.985", "O -0.790 0.800 -2.357", "O -1.661 -0.633 -0.515", "H -0.745 -1.396 -0.228", "H 3.692 -0.510 -0.851", "H 0.518 -0.005 -2.304", "H 1.368 -1.364 -2.462", "H 2.159 0.103 2.448", "H 0.603 -0.257 2.456", "H -1.390 -0.677 3.185", "H -0.637 1.604 -2.874", "H -2.194 -1.038 -1.216", "H 0.401 1.547 0.725", "H -1.329 0.549 2.232", "H 0.166 -2.411 0.887"]}, "run_times": ["search by a learned potential (OrbMol-v2) plus a model of solvation (25 atoms): 765 s on 32 vCPUs (AMD EPYC).", "convergence of saddles, with the descents to their ends, by B3LYP-D4 in C-PCM water, in PySCF, 12 runs (25 atoms): 342 to 1,346 s each on 8 vCPUs (AMD EPYC, Intel Xeon).", "relaxation of the lowest candidates by B3LYP-D4 in C-PCM water, in PySCF, 9 runs (13 to 25 atoms): 272 to 642 s each on 8 vCPUs (AMD EPYC, Intel Xeon).", "search by a learned potential (OrbMol-v2) plus a model of solvation, 5 runs (12 to 25 atoms): 99 to 2,335 s each on 16 vCPUs (AMD EPYC, Intel Xeon).", "vibrations by B3LYP-D4 in C-PCM water, in PySCF, 14 runs (13 to 25 atoms): 237 to 1,450 s each on 16 vCPUs (AMD EPYC, Intel Xeon).", "def2-TZVPD single points in PySCF, in four functionals in SMD water, and in ωB97M-V also in C-PCM and a vacuum, 17 runs (25 atoms): 544 to 803 s each on 8 vCPUs (AMD EPYC, Intel Xeon).", "relaxation of the lowest candidates by B3LYP-D4 in C-PCM water, in PySCF, 4 runs (3 to 12 atoms): 16 to 134 s each on 4 vCPUs (AMD EPYC).", "vibrations by B3LYP-D4 in C-PCM water, in PySCF, 4 runs (3 to 12 atoms): 7 to 235 s each on 4 vCPUs (AMD EPYC, Intel Xeon).", "search by a learned potential (OrbMol-v2) plus a model of solvation, 3 runs (3 to 10 atoms): 10 to 220 s each on 4 vCPUs (AMD EPYC).", "def2-TZVPD single points in PySCF, in four functionals in SMD water, and in ωB97M-V also in C-PCM and a vacuum, 5 runs (3 to 13 atoms): 18 to 319 s each on 4 vCPUs (AMD EPYC)."]}